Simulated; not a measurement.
{"title": "Co-reactant's ligand exchange, on β-Si₃N₄(0001) with 6.0 NH₂ and 6.0 NH per nm²: first SiH₂Cl₂ binds at N–H and loses Cl as HCl; then NH₃ replaces the grafted group's Cl with NH₂, releasing HCl; then NH₃ replaces the grafted group's H with NH₂, releasing H₂; and in this step NH₃ replaces the grafted group's H with NH₂, releasing H₂", "sort": "co-reactant's ligand exchange", "process": "Steps of this sort occur in a co-reactant's half-cycle of atomic layer deposition. These molecules and this surface are one of many combinations that were calculated for comparison, and need not be a working process.", "equation": "N–SiH(NH₂)₂* + NH₃ → N–Si(NH₂)₃* + H₂", "notation": "A star marks what is bound to the surface. The atoms before a grafted atom count the surface's hydrogens that its ligands have taken, and it may be bonded to more.", "surface": "β-Si₃N₄(0001) with 6.0 NH₂ and 6.0 NH per nm², carrying the product of N–H* + SiH₂Cl₂ → N–SiH₂Cl* + HCl, and then of N–SiH₂Cl* + NH₃ → N–SiH₂(NH₂)* + HCl, and then of N–SiH₂(NH₂)* + NH₃ → N–SiH(NH₂)₂* + H₂. Its Si atom is bonded to one NH of the face's own", "molecules": ["SiH₂Cl₂, dichlorosilane (DCS)", "NH₃, ammonia", "H₂, hydrogen"], "method": {"slab": "The slab was cut from the bulk crystal, with five atomic planes. Its lowest layers are held at the bulk's places, and their cut bonds are capped with H. Its top was annealed with the learned potential PET-MAD-S 1.6, and r²SCAN+rVV10 then chose among several forms. The cell has r²SCAN+rVV10's own lattice constants. The crystal's own narrow channels run straight through the slab, to its held back. For this record DFT relaxed all but the 60 held atoms of the slab's 166 (Si₄₆N₇₁H₄₉), in a periodic cell of 13.16 by 13.16 Å at 120° (1.50 nm²) that is 27.5 Å high. Any DFT that went into making the slab beforehand, as for its lattice constants, was done in our DFT code, another plane-wave PAW code.", "dft": "Plane-wave PAW DFT in VASP 6.6.1, with a cutoff of 500 eV, the Γ point alone, Gaussian smearing of 0.01 eV and a dipole correction. Each gas is one molecule in a box, at the same cutoff. The PAW datasets are VASP's H_GW, N_GW_new and Si, whose projectors are applied in real space on slabs. Structures were converged on r²SCAN+rVV10's own forces, to 0.03 eV/Å unless a doubt says otherwise, by our optimiser, in which a learned potential only chooses the next point. Each energy is then a single point from a fresh start, with its total moment held at a whole number. Where a closed shell on a slab had orbitals that polarise easily, or a narrow gap, a start with opposed moments was tried too, and a triplet if that won, if the gap was narrow or, in r²SCAN+rVV10, if one atom had filled and empty levels close together. A molecule with a small gap was tried at other total moments. Other methods began from r²SCAN+rVV10's moments, and on a slab kept an open shell's total. The lowest state is given, and that search can miss a lower one. The values in HSE06-D3(BJ), rev-vdW-DF2 and RPBE are such single points on r²SCAN+rVV10's structures, and not those methods' own minima or saddles. RPBE has no dispersion term, so can put a state that dispersion binds, as it does a large adsorbed molecule, far too high. Short launches in RPBE start each run, seed its spins, and print the charges of r²SCAN+rVV10's orbitals, which they then hold still. Their energies and forces, of which VASP can warn, aren't used.", "search": "Paths were searched with the potential PET-MAD (PET-MAD-S 1.6, learned from r²SCAN without spin), with D3(BJ) added. From 4 choices of reacting atoms it relaxed 253 poses with the bonds half made, tried to climb from 33 of them to saddles, and drove the bonds from 20 other starts, and found 41 paths, repeats included. The choices were of these sorts: at the grafted Si, with the molecule's hydrogen going straight to the H; at the grafted Si, with the molecule's proton passed on by an NH bonded to two Si; at the grafted Si, with the molecule's proton passed on by an NH₂ bonded to one Si. A second learned potential made 164 further searches for saddles and relaxed 200 poses of the adsorbed gas. The path that is given began as the second potential's proposal. 9 of the lowest paths were then tried in DFT. The record gives one that runs downhill from the gas if there is one, and otherwise the lowest, preferring those without side reactions. Each saddle has a negative curvature in DFT, and was followed down on both sides. A lower path, or another reaction altogether, may exist. Any barrier between the gas and the path's start wasn't searched for in DFT.", "clusters": "A value “on a cluster” is the slab's in HSE06-D3(BJ), plus the named method's less HSE06-D3(BJ)'s on H10N4Si, which is cut from each structure around the reacting atoms, with H on its 1 cut bonds. A gas is its own cluster. Those runs are PySCF's, all-electron and scalar-relativistic (X2C), with density fitting and no counterpoise correction. The functionals are in x2c-TZVPPall with added diffuse functions, and the VV10 and rVV10 terms are evaluated on densities that were converged without them. CCSD(T) is on restricted Hartree–Fock orbitals in x2c-TZVPPall, with a frozen core, and without the empty natural orbitals that MP2 and HSE06 hardly fill. MP2 adds those orbitals and the step to x2c-QZVPPall with diffuse functions, without extrapolating. Whatever the cluster leaves out, such as most of a molecule's binding by dispersion, stays the hybrid's. As a test of the cut, the change from r²SCAN+rVV10 to HSE06-D3(BJ) in the barrier differs by 0.00 eV between cluster and slab, or 0% of that value. In six other cases, ωB97M-V's values on a cluster lay a mean 0.07 eV (6%) from its values on the whole slab in our DFT code, mostly binding more, and 0.19 eV (25%) for one adsorption.", "zero_point_terms": "They are harmonic, from the vibrations of 14 atoms at and around the reacting bonds, with all the others held. Each is for r²SCAN+rVV10's own states, and needn't suit a method whose value is between others. DFT's are from central differences of 0.03 Å, which soften the turning of an X–H, so that a free H₂'s or HF's reads up to about 200i cm⁻¹. "}, "known_errors": ["This sort of step missed our check against measurements. Against 4 measured apparent activation energies, of silanes with silica's OH and of water with Al–CH₃, with zero-point terms added, r²SCAN+rVV10 was off by 0.27 eV on average (31% of their mean size), and too low in 2. On the same structures the error was 0.26 eV (30%) in HSE06-D3(BJ), 0.28 eV (33%) in rev-vdW-DF2, 0.48 eV (56%) in RPBE. Of 5 differences over 0.3 eV between those cases, r²SCAN+rVV10 had the right sign in 3, and was off by 0.45 eV (55%) on average. One reference was measured in supercritical CO₂, and one is our slope through two measured rates. No barrier of a metal precursor, or on a nitride, was checked. As a rough test of energies, one molecule's ligand exchanges in r²SCAN+rVV10 released this share of a whole cycle's measured heat, which includes the film's condensation: 72% for Al₂O₃. These checks, and any counts of repeated searches, are from calculations in our DFT code, another code. On our DFT code's structures for 81 cases, VASP's barriers and energies differed from that code's by a mean 0.016 eV in r²SCAN+rVV10 (1.4% of their mean size), by 0.009 eV or less in HSE06-D3(BJ) and RPBE (under 1%), and by 0.031 eV in rev-vdW-DF2 (3%). In the 38 quickest of 64 cases that were repeated whole, r²SCAN+rVV10's values differed by a median 0.013 eV (1%). But three of those searches ended with another path or site, and had values up to fourfold, or 1.5 eV, apart.", "In 97 random steps of this kind, searched with one potential, a second search with twice the tries found a path more than 0.1 eV lower, or one with no barrier, in 16, where barriers averaged 0.9 eV. Three slower ones hadn't ended, and neither search can find a mechanism that wasn't among its routes.", "In our DFT code, a finer k-mesh moved barriers and reaction energies by under 0.01 eV on average (under 1%), and by 0.17 eV at most.", "Energies are electronic ones, extrapolated to no smearing, with no zero-point, thermal or entropy terms and no spin–orbit coupling. They hold for this slab and coverage, and the slab's size wasn't varied for this case."], "doubts": ["Some of these results are doubtful; see the notes after them."], "reacting_bonds": {"site_and_mechanism": "at the grafted Si, with the molecule's hydrogen going straight to the H", "bonds_to_form": ["H168–H159", "Si158–N167"], "bonds_to_break": ["N167–H168", "Si158–H159"]}, "outcome": "One saddle was found on the path.", "values": [{"quantity": "barrier", "definition": "The energy of the saddle less that of the adsorbed complex. The path itself starts 1.02 eV above the latter, and no barrier between those two was calculated.", "eV": {"r²SCAN+rVV10": 1.64, "CCSD(T) on a cluster": 1.8, "HSE06-D3(BJ)": 1.66, "rev-vdW-DF2": 1.6, "RPBE": 1.8, "ωB97M-V on a cluster": 1.66}, "agreement": "The slab's 3 methods with dispersion span 0.06 eV, or 4% of r²SCAN+rVV10's value.", "zero_point_term_to_add_eV": {"r²SCAN+rVV10": -0.06}}, {"quantity": "saddle's energy from the gas", "definition": "The energy of the saddle less that of the reactants apart. It's negative where the saddle lies below the gas's level.", "eV": {"r²SCAN+rVV10": 1.25, "CCSD(T) on a cluster": 1.44, "HSE06-D3(BJ)": 1.29, "rev-vdW-DF2": 1.25, "RPBE": 1.81, "ωB97M-V on a cluster": 1.31}, "agreement": "The slab's 3 methods with dispersion agree on the sign, and span 0.04 eV, or 3% of r²SCAN+rVV10's value. RPBE, without dispersion, has the same sign as r²SCAN+rVV10.", "zero_point_term_to_add_eV": {"r²SCAN+rVV10": 0.0}}, {"quantity": "reverse barrier", "definition": "The energy of the saddle less that of the path's end.", "eV": {"r²SCAN+rVV10": 1.82, "CCSD(T) on a cluster": 2.0, "HSE06-D3(BJ)": 1.79, "rev-vdW-DF2": 1.8, "RPBE": 2.03, "ωB97M-V on a cluster": 1.87}, "agreement": "The slab's 3 methods with dispersion span 0.03 eV, or 2% of r²SCAN+rVV10's value.", "zero_point_term_to_add_eV": {"r²SCAN+rVV10": 0.13}}, {"quantity": "adsorption energy", "definition": "The energy of the adsorbed complex less that of the reactants apart. It's negative where the gas binds, before it reacts. Only places near the reacting sites were searched.", "eV": {"r²SCAN+rVV10": -0.39, "CCSD(T) on a cluster": -0.36, "HSE06-D3(BJ)": -0.37, "rev-vdW-DF2": -0.34, "RPBE": 0.01, "ωB97M-V on a cluster": -0.35}, "agreement": "The slab's 3 methods with dispersion agree on the sign, and span 0.05 eV, or 13% of r²SCAN+rVV10's value.", "zero_point_term_to_add_eV": {"r²SCAN+rVV10": 0.06}}, {"quantity": "reaction energy", "definition": "The energy of the products apart less that of the reactants apart. It's negative where the step releases energy. The surface after was relaxed from this path's end, and may not be in its lowest form.", "eV": {"r²SCAN+rVV10": -0.5, "CCSD(T) on a cluster": -0.48, "HSE06-D3(BJ)": -0.41, "rev-vdW-DF2": -0.47, "RPBE": -0.23, "ωB97M-V on a cluster": -0.48}, "agreement": "The slab's 3 methods with dispersion agree on the sign, and span 0.09 eV, or 18% of r²SCAN+rVV10's value. RPBE, without dispersion, has the same sign as r²SCAN+rVV10.", "zero_point_term_to_add_eV": {"r²SCAN+rVV10": -0.19}}, {"quantity": "reaction energy to the lowest product found", "definition": "The same equation's energy, to the lowest product of a separate search over sites and conformers, which a learned potential proposed and DFT relaxed. No path to that product was calculated. This case's series take this value. Its route or site, before it relaxed: at the grafted Si, with the molecule's proton passed on by an NH bonded to two Si. In it N104 is bonded to H168, Si91 and Si68; Si158 is bonded to N133, N163, N167 and N160; N167 is bonded to H169, H170 and Si158; H168 is bonded to N104.", "eV": {"r²SCAN+rVV10": -0.56, "HSE06-D3(BJ)": -0.45, "rev-vdW-DF2": -0.5, "RPBE": -0.24}, "agreement": "The slab's 3 methods with dispersion agree on the sign, and span 0.11 eV, or 20% of r²SCAN+rVV10's value. RPBE, without dispersion, has the same sign as r²SCAN+rVV10."}, {"quantity": "reaction energy before anything leaves", "definition": "The energy of the path's end less that of the reactants apart.", "eV": {"r²SCAN+rVV10": -0.57, "CCSD(T) on a cluster": -0.56, "HSE06-D3(BJ)": -0.5, "rev-vdW-DF2": -0.55, "RPBE": -0.22, "ωB97M-V on a cluster": -0.56}, "agreement": "The slab's 3 methods with dispersion agree on the sign, and span 0.07 eV, or 12% of r²SCAN+rVV10's value. RPBE, without dispersion, has the same sign as r²SCAN+rVV10.", "zero_point_term_to_add_eV": {"r²SCAN+rVV10": -0.13}}, {"quantity": "desorption energy of what leaves", "definition": "The energy of the products apart less that of the path's end. It includes the surface's relaxation afterwards, and no barrier to it was searched for.", "eV": {"r²SCAN+rVV10": 0.08, "CCSD(T) on a cluster": 0.08, "HSE06-D3(BJ)": 0.09, "rev-vdW-DF2": 0.08, "RPBE": 0.0, "ωB97M-V on a cluster": 0.08}, "agreement": "The slab's 3 methods with dispersion agree on the sign, and span 0.01 eV.", "zero_point_term_to_add_eV": {"r²SCAN+rVV10": -0.05}}], "rate_constants": {"about": "log₁₀ of rates in s⁻¹ over one saddle at one site, by harmonic transition-state theory. Each takes its method's energies, and r²SCAN+rVV10's quantum vibrations of the atoms that the zero-point terms cover, with those under 50 cm⁻¹ raised to that. The spread is that of the methods with dispersion. It isn't the whole error, since tunnelling, other paths, anharmonic motion and the other atoms' entropy are left out. None is given where a barrier is too low for the theory, or from a molecule that the method binds by under 3kT. They haven't been checked against measurements, and aren't rates of growth or etching.", "tables": [{"of": "From the gas over the saddle. It's for a free site and an ideal gas at 1 Torr, and holds while adsorbed molecules mostly desorb again. None is given where they would mostly fill the site.", "rates": [{"celsius": 100, "log10_per_second": {"r²SCAN+rVV10": -14.8, "CCSD(T) on a cluster": -17.5, "HSE06-D3(BJ)": -15.4, "rev-vdW-DF2": -14.9, "RPBE": -22.4, "ωB97M-V on a cluster": -15.7}, "spread_in_decades": 2.7}, {"celsius": 200, "log10_per_second": {"r²SCAN+rVV10": -11.3, "CCSD(T) on a cluster": -13.4, "HSE06-D3(BJ)": -11.8, "rev-vdW-DF2": -11.4, "RPBE": -17.3, "ωB97M-V on a cluster": -12.0}, "spread_in_decades": 2.1}, {"celsius": 300, "log10_per_second": {"r²SCAN+rVV10": -9.0, "CCSD(T) on a cluster": -10.7, "HSE06-D3(BJ)": -9.4, "rev-vdW-DF2": -9.1, "RPBE": -14.0, "ωB97M-V on a cluster": -9.6}, "spread_in_decades": 1.7}, {"celsius": 400, "log10_per_second": {"r²SCAN+rVV10": -7.4, "CCSD(T) on a cluster": -8.8, "HSE06-D3(BJ)": -7.7, "rev-vdW-DF2": -7.4, "RPBE": -11.6, "ωB97M-V on a cluster": -7.8}, "spread_in_decades": 1.4}]}, {"of": "From the adsorbed complex over the saddle. The molecule can desorb instead, so this doesn't rank gases by how readily they react.", "rates": [{"celsius": 100, "log10_per_second": {"r²SCAN+rVV10": -10.0, "CCSD(T) on a cluster": -12.1, "HSE06-D3(BJ)": -10.2, "rev-vdW-DF2": -9.4, "RPBE": null, "ωB97M-V on a cluster": -10.3}, "spread_in_decades": 2.7}, {"celsius": 200, "log10_per_second": {"r²SCAN+rVV10": -5.6, "CCSD(T) on a cluster": -7.2, "HSE06-D3(BJ)": -5.8, "rev-vdW-DF2": -5.1, "RPBE": null, "ωB97M-V on a cluster": -5.8}, "spread_in_decades": 2.1}, {"celsius": 300, "log10_per_second": {"r²SCAN+rVV10": -2.7, "CCSD(T) on a cluster": -4.1, "HSE06-D3(BJ)": -2.8, "rev-vdW-DF2": -2.3, "RPBE": null, "ωB97M-V on a cluster": -2.9}, "spread_in_decades": 1.8}, {"celsius": 400, "log10_per_second": {"r²SCAN+rVV10": -0.7, "CCSD(T) on a cluster": -1.8, "HSE06-D3(BJ)": -0.8, "rev-vdW-DF2": -0.3, "RPBE": null, "ωB97M-V on a cluster": -0.8}, "spread_in_decades": 1.5}]}]}, "notes": ["HSE06-D3(BJ)'s exact exchange is on VASP's coarser grid (PRECFOCK = Fast). "], "states": {"about": "All of these are r²SCAN+rVV10's, unless a key names another method. An atom's number is its place in the cell, and a bonded neighbour is any atom within about 1.3 times the sum of the covalent radii, which at a saddle can be a mere contact. Energies count from the surface before the step, with any arriving gas far away. An imaginary wavenumber is from DFT's curvature along a direction that the optimiser's model gave, so its size is roughly a lower limit. Stiff vibrations are the harmonic ones above 1300 cm⁻¹, of the atoms around the reacting bonds alone. A slab's gap and edges are those of the whole thin slab at its k-points, surface states and underside included, so they aren't the material's own. Where a molecule has no bound empty level, its LUMO is a state of its box. The dipole is the whole cell's, and is positive where its positive end is on top. Bader's charges are from VASP's smooth valence density, in basins that critic2 found, and in tests lay up to 0.23 e from those of our DFT code (about 6% of Si's, and 10% of H's). ", "in_order": [{"state": "the surface before the step", "is": "a minimum", "lengths_Å": {"Si158–H159": 1.49}, "stiff_vibrations_per_cm": [1570, 1584, 2158, 3375, 3401, 3515, 3584, 3605], "bonded_neighbours_Å": {"Si158": "H159 1.49, N133 1.71, N163 1.71, N160 1.73", "H159": "Si158 1.49"}, "bader_charges_e": {"Si158": 2.99, "H159": -0.69}, "gap_eV": {"r²SCAN+rVV10": 3.86, "HSE06-D3(BJ)": 4.31}, "band_edges_from_the_vacuum_eV": {"r²SCAN+rVV10": {"highest_filled": -4.58, "lowest_empty": -0.72}, "HSE06-D3(BJ)": {"highest_filled": -5.19, "lowest_empty": -0.89}}, "dipole_e_Å": 0.48}, {"state": "the arriving gas", "is": "a molecule of NH₃", "lengths_Å": {"N167–H168": 1.01}, "stiff_vibrations_per_cm": [1663, 1665, 3449, 3570, 3574], "bonded_neighbours_Å": {"N167": "H169 1.01, H168 1.01, H170 1.01", "H168": "N167 1.01"}, "bader_charges_e": {"N167": -1.23, "H168": 0.41}, "homo_lumo_gap_eV": {"r²SCAN+rVV10": 6.21, "HSE06-D3(BJ)": 6.75}}, {"state": "the adsorbed complex", "is": "a minimum off the path, the lowest that was found with the gas whole, which may lie at another site", "energy_eV": -0.39, "lengths_Å": {"N167–H168": 1.02, "N167–H162": 2.18, "H168–N142": 2.24}, "bonded_neighbours_Å": {"N142": "H143 1.02, H148 1.02, Si90 1.74", "H162": "N160 1.02", "N167": "H170 1.01, H169 1.02, H168 1.02", "H168": "N167 1.02"}, "bader_charges_e": {"N142": -1.65, "H162": 0.49, "N167": -1.28, "H168": 0.44, "sum over the atoms from the gas": -0.01}, "gap_eV": {"r²SCAN+rVV10": 3.84, "HSE06-D3(BJ)": 4.31}, "dipole_e_Å": 0.4}, {"state": "the path's start", "is": "a minimum", "energy_eV": 0.63, "lengths_Å": {"H168–H159": 2.37, "Si158–N167": 1.97, "N167–H168": 1.02, "Si158–H159": 1.55}}, {"state": "the saddle", "is": "a saddle", "energy_eV": 1.25, "lengths_Å": {"H168–H159": 1.9, "Si158–N167": 1.86, "N167–H168": 1.03, "Si158–H159": 2.31}, "angles_deg": {"N167–H168–H159": 116, "Si158–H159–H168": 66, "H168–N167–Si158": 103, "H159–Si158–N167": 73}, "imaginary_wavenumber_per_cm": 354, "bonded_neighbours_Å": {"Si158": "N133 1.69, N160 1.71, N163 1.75, N167 1.86", "H159": "none", "N167": "H170 1.02, H168 1.03, H169 1.06, Si158 1.86", "H168": "N167 1.03"}, "bader_charges_e": {"Si158": 3.06, "H159": -0.65, "N167": -1.55, "H168": 0.52}, "gap_eV": {"r²SCAN+rVV10": 3.45, "HSE06-D3(BJ)": 3.73}, "dipole_e_Å": 0.69}, {"state": "the path's end", "is": "a minimum", "energy_eV": -0.57, "lengths_Å": {"H168–H159": 0.75, "Si158–N167": 1.71, "N167–H168": 2.91, "Si158–H159": 4.22}, "bonded_neighbours_Å": {"Si158": "N133 1.71, N167 1.71, N160 1.72, N163 1.74", "H159": "H168 0.75", "N167": "H170 1.01, H169 1.02, Si158 1.71", "H168": "H159 0.75"}, "bader_charges_e": {"Si158": 3.11, "H159": -0.05, "N167": -1.71, "H168": 0.04}, "gap_eV": {"r²SCAN+rVV10": 3.73, "HSE06-D3(BJ)": 4.17}, "dipole_e_Å": 0.62}, {"state": "the surface after the step", "is": "a minimum", "lengths_Å": {"Si158–N167": 1.71}, "bonded_neighbours_Å": {"Si158": "N167 1.71, N133 1.71, N160 1.72, N163 1.73", "N167": "H170 1.01, H169 1.02, Si158 1.71"}, "bader_charges_e": {"Si158": 3.11, "N167": -1.7}, "gap_eV": {"r²SCAN+rVV10": 3.66, "HSE06-D3(BJ)": 4.12}, "band_edges_from_the_vacuum_eV": {"r²SCAN+rVV10": {"highest_filled": -4.41, "lowest_empty": -0.74}, "HSE06-D3(BJ)": {"highest_filled": -5.03, "lowest_empty": -0.91}}, "dipole_e_Å": 0.62}, {"state": "the leaving gas", "is": "a molecule of H₂", "lengths_Å": {"H168–H159": 0.74}, "stiff_vibrations_per_cm": [4380], "bonded_neighbours_Å": {"H159": "H168 0.74", "H168": "H159 0.74"}, "bader_charges_e": {"H159": 0.03, "H168": -0.03}, "homo_lumo_gap_eV": {"r²SCAN+rVV10": 10.87, "HSE06-D3(BJ)": 11.46}}]}, "structures": {"about": "Positions in Å of the reacting groups and the atoms that hold them, with the vacuum along +z. The slab is periodic in its plane, so two bonded atoms may be printed a cell apart. The minima and saddles are r²SCAN+rVV10's.", "the path's start": "N133 2.01 8.96 14.46; Si158 2.15 9.32 16.16; H159 3.59 8.76 16.27; N160 1.66 8.26 17.44; N163 0.62 10.34 16.22; N167 3.05 11.01 16.63; H168 3.68 10.84 17.41; H169 3.63 11.38 15.83; H170 2.40 11.76 16.88", "the saddle": "N133 1.89 8.91 14.43; Si158 2.46 9.09 16.00; H159 4.12 7.67 15.23; N160 2.41 7.85 17.17; N163 1.47 10.38 16.64; N167 4.09 9.98 16.23; H168 4.79 9.26 16.04; H169 4.24 10.83 15.61; H170 4.18 10.29 17.20", "the path's end": "N133 1.97 8.92 14.43; Si158 2.23 9.29 16.08; H159 5.54 6.84 17.02; N160 2.17 7.90 17.09; N163 0.98 10.40 16.53; N167 3.80 9.91 16.35; H168 5.29 7.43 16.63; H169 4.13 10.72 15.82; H170 4.13 9.96 17.30"}, "notes_on_the_results": {"doubts": ["The path's start lies 1.02 eV above the adsorbed complex. No path up to it was converged, so a higher saddle may lie there. Or a much easier way may start from that complex."]}, "run_times": ["search for the lowest product with the learned potential PET-MAD and D3(BJ), 4 runs (164 to 170 atoms): 545 to 805 s each on 16 vCPUs (AMD EPYC, Intel Xeon).", "first guesses at the step's saddles with the learned potential PET-MAD and D3(BJ), 4 runs (164 to 170 atoms): 555 to 1,188 s each on 16 vCPUs (AMD EPYC).", "relaxations with a learned potential, and not DFT, 5 runs (162 to 170 atoms): 40 to 48 s each on one shared H100.", "checks of the proposed structures with the learned potential PET-MAD and D3(BJ), 5 runs (164 to 170 atoms): 37 to 1,234 s each on 8 vCPUs (AMD EPYC, Intel Xeon).", "search for the step's paths with the learned potential PET-MAD and D3(BJ) (170 atoms): 12,240 s on 16 vCPUs (AMD EPYC).", "searches for saddles and their ends with a learned potential, and not DFT, 3 runs (170 atoms): 28 to 220 s each on one shared H100.", "single points of a molecule or a capped cluster in HSE06-D3(BJ), ωB97M-V, r²SCAN+rVV10, in a triple-zeta basis, in PySCF, 7 runs (2 to 15 atoms): 5 to 71 s each on 8 vCPUs (AMD EPYC, Intel Xeon).", "CCSD(T) of a molecule or a capped cluster in a triple-zeta basis, with MP2 in a quadruple-zeta one, in PySCF, 7 runs (2 to 15 atoms): 4 to 100 s each on 8 vCPUs (AMD EPYC, Intel Xeon)."]}